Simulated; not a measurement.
{"formula": "Ba6Sr3In", "space_group": "P2_1/m", "property": "relaxed structure and formation energy", "method": {"name": "r²SCAN", "program": "dft", "known_error": "On alloys and other crystals with few anions or none in our tests, it missed measured formation enthalpies by 0.05 eV per atom and volumes by 1.5% on average. Its competing phases and elements may have used any of our builds. Put on one zero, their energies agreed within 0.13 meV per atom in nine of ten, but about one magnetic run in fifty ended in another state."}, "notes": ["DFT took every step of the relaxation. No distortion of lower symmetry was looked for, except any that an order of spins or orbitals brings, so the crystal may be unstable against one.", "The hull is built from a list of measured and predicted phases of these elements, in the same method. Most of those were relaxed by a learned potential and then loosely by DFT, which in a few left the potential's cell as it was.", "The states at the Fermi level are averaged over about 0.1 eV.", "A label such as Ba1 counts that element's sites, in the structure's order.", "The formation energy is relative to bcc Ba, fcc Sr (ferromagnetic in r²SCAN, unlike the real metal; the moments lower that metal by about 8 meV per Sr atom) and tetragonal In.", "Our list of phases has no other structure of this formula, so none was compared."], "caution": "Some of these results are doubtful; see the notes after them.", "values": {"formation_energy_eV_per_atom": -0.111, "energy_above_hull_meV_per_atom": 41, "cohesive_energy_eV_per_atom": 2.11, "band_gap_eV": 0.0, "states_at_fermi_level_per_eV_per_atom": 0.71, "unenhanced_sommerfeld_coefficient_mJ_per_K2_per_mol_of_atoms": 1.68, "density_g_per_cm3": 3.39, "volume_Å3_per_atom": 58.8, "magnetic_order": "antiferromagnetic", "kind_of_order_is_decided_in_this_method": true, "net_moment_μB_per_formula_unit": 0.0, "dimensions_of_bonding": 3, "is_polar": false, "nearest_neighbours_Å": {"Ba–In": 3.63, "Sr–In": 3.78, "Ba–Sr": 4.12, "Sr–Sr": 4.3}, "neighbours": {"Ba1": "6 Sr at 4.28 to 4.60 Å and 6 Ba (2 at 4.43, 2 at 4.44 and 2 at 4.47 Å) [cuboctahedron]", "Ba2": "2 In at 3.68 Å (75° apart), 8 Ba at 4.05 to 4.70 Å and 2 Sr at 4.60 Å [distorted cuboctahedron]", "Ba3": "2 In at 3.63 Å (76° apart), 4 Sr (2 at 4.36 and 2 at 4.70 Å) and 8 Ba at 4.47 to 5.15 Å", "Ba4": "1 In at 3.71 Å, 7 Ba at 4.35 to 4.64 Å and 3 Sr (1 at 4.44 and 2 at 4.50 Å)", "Ba5": "3 Sr (1 at 4.24 and 2 at 4.50 Å) and 9 Ba at 4.43 to 5.03 Å [cuboctahedron]", "Ba6": "2 In at 3.64 Å (76° apart), 7 Ba at 4.05 to 4.70 Å and 3 Sr (2 at 4.12 and 1 at 4.31 Å)", "Sr1": "1 In at 3.78 Å, 7 Ba at 4.12 to 4.36 Å and 4 Sr (2 at 4.43 and 2 at 4.47 Å) [anticuboctahedron]", "Sr2": "4 Sr (2 at 4.30 and 2 at 4.47 Å) and 8 Ba at 4.44 to 4.70 Å [cuboctahedron]", "Sr3": "6 Sr (2 at 4.30, 2 at 4.43 and 2 at 4.47 Å) and 6 Ba at 4.31 to 4.60 Å [anticuboctahedron]", "In": "7 Ba at 3.63 to 3.71 Å and 1 Sr at 3.78 Å"}, "lowest_mixture_of_other_formulas": [{"formula": "Ba13Sr2", "space_group": "P-1", "share_of_atoms": 0.645, "formation_energy_eV_per_atom": -0.022, "structure_is_from": "Alexandria"}, {"formula": "Sr28In11", "space_group": "Imm2", "share_of_atoms": 0.298, "formation_energy_eV_per_atom": -0.388, "structure_is_from": "the Materials Project"}, {"formula": "Ba28In11", "space_group": "Imm2", "share_of_atoms": 0.057, "formation_energy_eV_per_atom": -0.395, "structure_is_by_analogy": true}], "energy_above_that_mixture_meV_per_atom": 41}, "structure": {"cell": {"a": 13.713, "b": 4.465, "c": 20.483, "beta": 110.33}, "sites": [["Ba", "2e", 0.0523, 0.25, 0.4245], ["Ba", "2e", 0.2665, 0.25, -0.0007], ["Ba", "2e", 0.4184, 0.25, 0.2851], ["Ba", "2e", 0.4604, 0.25, 0.8703], ["Ba", "2e", 0.6508, 0.25, 0.5151], ["Ba", "2e", 1.0539, 0.25, 0.0956], ["Sr", "2e", -0.141, 0.25, 0.7243], ["Sr", "2e", 0.2605, 0.25, 0.6468], ["Sr", "2e", 0.8433, 0.25, 0.2102], ["In", "2e", 0.7222, 0.25, 0.8556]], "relaxed_in": "r²SCAN", "before_relaxation": {"source": "a calculated one from the Alexandria database", "space_group": "P2_1/m", "cell": {"a": 11.316, "b": 6.709, "c": 15.172, "beta": 108.98}, "sites": [["Ba", "2e", 0.005, 0.25, 0.4242], ["Ba", "2e", 0.2531, 0.25, 0.0009], ["Ba", "2e", 0.3297, 0.25, 0.29], ["Ba", "2e", 0.5595, 0.25, 0.8958], ["Ba", "2e", 0.702, 0.25, 0.5561], ["Ba", "2e", 0.9731, 0.25, 0.0987], ["Sr", "2e", 0.0741, 0.25, 0.7326], ["Sr", "2e", 0.3603, 0.25, 0.6169], ["Sr", "2e", 0.6644, 0.25, 0.204], ["In", "2e", 0.845, 0.25, 0.8385]]}}, "notes_on_the_results": {"notes": ["The crystal's relaxation moved far from the starting structure.", "Started from a learned potential's guess instead, DFT relaxes the crystal into another form, which isn't clearly lower.", "DFT often gives a metal weak moments that the real one lacks, so this one's may not be real."]}, "run_times": {"relaxation_and_ground_state": ["The learned potential PET-MAD, first guess at the structure, which DFT may not use (20 atoms): 21 s on 4 vCPUs (AMD EPYC).", "r²SCAN single point, 42 runs: from 13 s (20 atoms, 36 k-points, light settings) to 11 min (80 atoms, 12 k-points, spin-polarised, light settings) on 16 vCPUs, summing to 89 min.", "r²SCAN relaxation, 18 runs (spin-polarised): from 2.4 min (20 atoms, 18 k-points, 7 steps) to 44 min (40 atoms, 24 k-points, 26 steps) on 16 vCPUs, summing to 4.0 h.", "r²SCAN single point (80 atoms, 2×2×2 k-mesh, spin-polarised, light settings): 78 min on 16 vCPUs (Intel Xeon).", "r²SCAN single point with band energies (40 atoms, 42 k-points, bands at 44 k-points, spin-polarised): 3.3 min on 16 vCPUs (AMD EPYC).", "Together these used 109 vCPU-hours."]}}